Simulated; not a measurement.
{"formula": "Rb3Sb", "space_group": "P6_3/mmc", "property": "relaxed structure and formation energy", "method": {"name": "r²SCAN+rVV10", "program": "dft", "known_error": "On compounds with a large volume per atom in our tests, it missed measured formation enthalpies by 0.06 eV per atom and volumes by 1.7% on average. Its competing phases and elements may have used one too. Put on one zero, their energies agreed within 0.13 meV per atom in nine of ten, but about one magnetic run in fifty ended in another state."}, "notes": ["A learned potential took the relaxation's first steps, and DFT finished it. No distortion of lower symmetry was looked for, except any that an order of spins or orbitals brings, so the crystal may be unstable against one.", "The values with spin–orbit coupling rest on a further run, with no atom moved. All the others leave it out.", "The hull is built from a list of measured and predicted phases of these elements, in the same method. Most of those were relaxed by a learned potential and then loosely by DFT, which in a few left the potential's cell as it was.", "A label such as Rb1 counts that element's sites, in the structure's order.", "The formation energy is relative to bcc Rb and rhombohedral Sb."], "caution": "Some of these results are doubtful; see the notes after them.", "structure": {"cell": {"a": 6.306, "c": 11.124}, "sites": [["Rb", "2b", 0, 0, 0.25], ["Rb", "4f", "1/3", "2/3", 0.5837], ["Sb", "2c", "1/3", "2/3", 0.25]], "relaxed_in": "r²SCAN+rVV10", "before_relaxation": {"source": "a calculated one from the Materials Project", "space_group": "P6_3/mmc", "cell": {"a": 6.375, "c": 11.267}, "sites": [["Rb", "2b", 0, 0, 0.25], ["Rb", "4f", "1/3", "2/3", 0.5823], ["Sb", "2c", "1/3", "2/3", 0.25]]}}, "values": {"formation_energy_eV_per_atom": -0.514, "energy_above_hull_meV_per_atom": 0, "cohesive_energy_eV_per_atom": 1.84, "band_gap_eV": 0.42, "gap_is_direct": false, "least_direct_gap_eV": 0.56, "density_g_per_cm3": 3.28, "volume_Å3_per_atom": 47.89, "magnetic_order": "none", "formation_energy_with_spin_orbit_eV_per_atom": -0.515, "band_gap_with_spin_orbit_eV": 0.39, "least_direct_gap_with_spin_orbit_eV": 0.45, "dimensions_of_bonding": 3, "is_polar": false, "nearest_neighbours_Å": {"Rb–Sb": 3.64, "Rb–Rb": 3.7}, "neighbours": {"Rb1": "3 Sb at 3.64 Å and 6 Rb at 4.08 Å", "Rb2": "7 Rb (1 at 3.70, 3 at 4.08 and 3 at 4.09 Å) and 4 Sb (1 at 3.71 and 3 at 4.08 Å)", "Sb": "11 Rb (3 at 3.64, 2 at 3.71 and 6 at 4.08 Å)"}, "lowest_mixture_of_other_formulas": [{"formula": "Rb27Sb10", "space_group": "C2/m", "share_of_atoms": 0.925, "formation_energy_eV_per_atom": -0.5, "structure_is_by_analogy": true}, {"formula": "Rb", "share_of_atoms": 0.075}], "energy_above_that_mixture_meV_per_atom": -52}, "measured": ["Measured on Rb3Sb (β, cubic): band gap 1.0 eV.", "Measured on Rb3Sb (β, Fm-3m): band gap 1.0 eV.", "Measured on Rb3Sb (cubic, Li3Bi type, Fm-3m): band gap 1.0 eV (p-type).", "Measured on Rb3Sb (cubic): band gap 1.0 eV (p-type photocathode).", "Measured on Rb3Sb (cubic): density 3.64 g/cm³ (X-ray density)."], "notes_on_the_results": {"notes": ["With a gap as narrow as this crystal's, r²SCAN+rVV10 can put the wrong valley lowest, as it does in Ge.", "Another structure of this formula, one from the Materials Project in space group Fm-3m, lies 3 meV per atom below the crystal, which counts as a tie, and its volume is about 11% smaller.", "The relaxed crystal is itself among the listed phases, one from the Materials Project, and the Materials Project or the COD lists a sample in its space group.", "No moments survive from a start with parallel spins.", "The band gap is indirect, from M to Γ. The least direct gap lies at Γ.", "In r²SCAN+rVV10, a gap as narrow as this crystal's is often half the real one, or less."]}, "run_times": {"relaxation_and_ground_state": ["r²SCAN+rVV10 single point, 2 runs (8 atoms): 7 s (32 k-points, spin-polarised) and 9 s (48 k-points) on 4 vCPUs (AMD EPYC).", "r²SCAN+rVV10 relaxation (8 atoms, 75 k-points, 6 steps): 9 s on 4 vCPUs (AMD EPYC).", "r²SCAN+rVV10 relaxation (8 atoms, 144 k-points, 2 steps): 6 s on 16 vCPUs (AMD EPYC).", "r²SCAN+rVV10 single point with band energies (8 atoms, 75 k-points, bands at 56 k-points): 6 s on 16 vCPUs (AMD EPYC).", "r²SCAN+rVV10 single point with band energies (8 atoms, 75 k-points, bands at 39 k-points): 15 s on 4 vCPUs (AMD EPYC).", "r²SCAN+rVV10+SOC single point with band energies (8 atoms, 48 k-points, bands at 9 k-points): 9 s on 16 vCPUs (AMD EPYC).", "Together these used 8.3 vCPU-minutes."]}}